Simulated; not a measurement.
{"formula": "OsSe2Cl12", "space_group": "Fdd2", "property": "relaxed structure and formation energy", "method": {"name": "r²SCAN+rVV10", "program": "dft", "known_error": "On crystals of molecules or chains in our tests, it missed measured formation enthalpies by 0.07 eV per atom and volumes by 3% on average. Its competing phases and elements may have used any of our builds. Put on one zero, their energies agreed within 0.13 meV per atom in nine of ten, but about one magnetic run in fifty ended in another state."}, "notes": ["A learned potential took the relaxation's first steps, and DFT finished it. No distortion of lower symmetry was looked for, except any that an order of spins or orbitals brings, so the crystal may be unstable against one.", "The values with spin–orbit coupling rest on a further run, with no atom moved and the spins started along c. All the others leave it out.", "The hull is built from a list of measured and predicted phases of these elements, in the same method. Most of those were relaxed by a learned potential and then loosely by DFT, which in a few left the potential's cell as it was.", "In our tests the cohesive energies of 22 transition metals missed by 0.4 eV per atom on average, and a compound carries its elements' errors in proportion.", "The cohesive energy is relative to free atoms, and not to free molecules.", "A label such as Cl1 counts that element's sites, in the structure's order.", "The formation energy is relative to hcp Os, trigonal Se and Cl₂ molecules.", "Only estimates put some other structures of this formula higher, so one may still be lower. They rest on stored DFT results in the DFT code's r²SCAN+D3, shifted by a fit to the scale of the DFT code's r²SCAN+rVV10. Only the shift depends on structures that a learned potential relaxed.", "Without a U, the gap in r²SCAN+rVV10 of a compound with moments on an open d shell can be several times too narrow.", "The magnetic orders were compared without spin–orbit coupling, which is strong on Os, and can change which is lowest.", "r²SCAN+rVV10 can choose the wrong magnetic order, or give one to a crystal that really has none."], "structure": {"cell": {"a": 11.459, "b": 12.458, "c": 21.065}, "sites": [["Os", "8a", 0, 0, 0], ["Se", "16b", 0.0085, 0.2212, 0.5829], ["Cl", "16b", 0.1165, 0.165, 0.5038], ["Cl", "16b", 0.1177, 0.4257, 0.5791], ["Cl", "16b", 0.1174, 0.1542, 0.0001], ["Cl", "16b", 0.1177, 0.42, 0.4238], ["Cl", "16b", 0.1231, 0.1606, 0.6591], ["Cl", "16b", 0.1214, 0.4063, 0.0792]], "relaxed_in": "r²SCAN+rVV10", "before_relaxation": {"source": "a calculated one from the Materials Project", "space_group": "Fdd2", "cell": {"a": 12.299, "b": 13.006, "c": 22.026}, "sites": [["Os", "8a", 0, 0, 0], ["Se", "16b", 0.0045, 0.2285, 0.5829], ["Cl", "16b", 0.1075, 0.1739, 0.508], ["Cl", "16b", 0.1083, 0.4247, 0.576], ["Cl", "16b", 0.1096, 0.1485, 0.0029], ["Cl", "16b", 0.1101, 0.4241, 0.4264], ["Cl", "16b", 0.1121, 0.1682, 0.6564], ["Cl", "16b", 0.118, 0.3951, 0.0769]]}}, "values": {"formation_energy_eV_per_atom": -0.579, "energy_above_hull_meV_per_atom": 0, "cohesive_energy_eV_per_atom": 2.56, "band_gap_eV": 0.42, "gap_is_direct": false, "least_direct_gap_eV": 0.51, "density_g_per_cm3": 3.42, "volume_Å3_per_atom": 25.06, "magnetic_order": "antiferromagnetic", "kind_of_order_is_decided_in_this_method": true, "net_moment_μB_per_formula_unit": 0.0, "formation_energy_with_spin_orbit_eV_per_atom": -0.583, "band_gap_with_spin_orbit_eV": 0.43, "dimensions_of_bonding": 0, "is_polar": true, "nearest_neighbours_Å": {"Se–Cl": 2.18, "Os–Cl": 2.32}, "neighbours": {"Os": "6 Cl (2 at 2.32, 2 at 2.34 and 2 at 2.35 Å) [OsCl₆ octahedron]", "Se": "4 Cl (3 at 2.18 to 2.21 and 1 at 2.75 Å) [SeCl₃ trigonal pyramid]", "Cl1, Cl5 and Cl6": "1 Se at 2.18 to 2.21 Å", "Cl2 and Cl4": "1 Os at 2.32 to 2.34 Å", "Cl3": "1 Os at 2.35 Å and 1 Se at 2.75 Å (Os–Cl–Se 99°)"}, "lowest_mixture_of_other_formulas": [{"formula": "SeCl4", "space_group": "C2/c", "share_of_atoms": 0.588, "formation_energy_eV_per_atom": -0.523, "structure_is_from": "the Materials Project"}, {"formula": "OsCl5", "space_group": "P-1", "share_of_atoms": 0.377, "formation_energy_eV_per_atom": -0.674, "structure_is_from": "OQMD"}, {"formula": "OsSe4Cl4", "space_group": "P2_1", "share_of_atoms": 0.035, "formation_energy_eV_per_atom": -0.428, "structure_is_by_analogy": true}], "energy_above_that_mixture_meV_per_atom": -3}, "notes_on_the_results": {"notes": ["Through its 6 Cl, Os shares corners with 2 Se. Through its 4 Cl, Se shares a corner with 1 Os.", "The strongest bonds, judged by their lengths, form separate OsCl₆ and SeCl₃ groups, and the shortest contact between those is Se–Cl at 2.75 Å.", "The band gap is indirect, from the zone-boundary point k = (0, 1, 0) to the zone-boundary point k = (0.5, 0.5, 0.5). The least direct gap lies at a point near k = (0.7, 0.05, 1). Here k is in the reciprocal axes of the conventional cell."]}, "run_times": {"relaxation_and_ground_state": ["The learned potential PET-MAD, first guess at the structure, which DFT may not use (30 atoms): 19 s on 4 vCPUs (AMD EPYC).", "r²SCAN+rVV10 single point, 12 runs (spin-polarised): from 13 s (30 atoms, 16 k-points, light settings) to 74 s (60 atoms, 32 k-points, light settings) on 16 vCPUs (AMD EPYC), summing to 6.4 min.", "r²SCAN+rVV10 single point (30 atoms, 16 k-points, light settings): 24 s on 4 vCPUs (AMD EPYC).", "r²SCAN+rVV10 relaxation, 3 runs (30 atoms, spin-polarised): from 47 s to 74 s (both of those: 63 k-points, 2 steps) on 16 vCPUs (AMD EPYC), summing to 3.1 min.", "r²SCAN+rVV10 single point with band energies, 3 runs (30 atoms, spin-polarised): from 27 s (16 k-points, bands at 19 k-points) to 2.3 min (63 k-points, bands at 106 k-points) on 16 vCPUs (AMD EPYC), summing to 4.6 min.", "r²SCAN+rVV10+SOC single point with band energies (30 atoms, 16 k-points, bands at 19 k-points): 76 s on 16 vCPUs (AMD EPYC).", "Together these used 4.1 vCPU-hours."]}}